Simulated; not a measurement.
{"formula": "Sr2YAg5S6", "space_group": "C2/m", "property": "point defect", "of": {"defect": "F on S's site", "site": ["S", "4i", 0.3998, 0, 0.271]}, "method": {"name": "HSE06 supercell at one k-point, with the atoms held where r²SCAN left them after a search in PBEsol, and corrected for its size", "program": "VASP 6.6.1, with our DFT code for the band gap and the permittivities, and pydefect 0.10.1 for the correction"}, "notes": ["Only the nearest neighbours are listed, so longer bonds may be left out.", "The remaining notes are on the crystal's structure and ground state.", "r²SCAN puts Cu's and Ag's filled d levels too high, so such a compound's gap is typically 0.6 to 1.1 eV too narrow, and can close."], "values": {"host_band_gap_eV": 2.29, "stable_charges": [1, -1], "transition_levels": [{"charges": "+1/-1", "above_valence_band_eV": 1.48, "below_conduction_band_eV": 0.81}]}, "structure": {"cell": {"a": 13.724, "b": 4.048, "c": 11.226, "beta": 96.6}, "sites": [["Ag", "2a", 0, 0, 0], ["Ag", "4i", 0.0122, 0, 0.2509], ["Ag", "4i", 0.3479, 0, 0.0415], ["Sr", "4i", 0.2568, 0, 0.6953], ["Y", "2d", 0, 0.5, 0.5], ["S", "4i", 0.1289, 0, 0.4504], ["S", "4i", 0.1579, 0, 0.1135], ["S", "4i", 0.3998, 0, 0.271]], "relaxed_in": "r²SCAN", "starting_structure": "a calculated one, made by putting other elements into a structure from the Materials Project or the Crystallography Open Database and relaxing it with the learned potential PET-OMat"}, "ground_state": {"method": "r²SCAN", "program": "our DFT code", "energy_above_hull_meV_per_atom": 0, "magnetic_order": "none"}, "notes_on_the_results": {"notes": ["Charges from +1 to −1 were calculated, in a supercell of 70 atoms whose images lie 11.2 Å apart. There, at one mean-value k-point, away from Γ, VASP relaxed 15 defect structures with PBEsol, and then, with r²SCAN, the best at each charge that the defect held. A relaxation stops, often at its first step in the second functional, once it is predicted to gain under 4 meV more in the first or 8 meV in the second, and that gain is counted. One that runs out of steps may have up to 50 meV left. The size correction (after Kumagai and Oba) uses a static permittivity of 13.9 to 15.1 by axis. Of three sites it is on the one that is lowest at a charge of +1, by 0.48 and 0.77 eV in PBEsol. Its other charges were started only there, and on another site its levels may differ.", "VASP then ran HSE06 on three of the defect's structures and on the perfect cell, with the atoms held. Those are the states that were stable in r²SCAN or might become so, and the hybrid hasn't tested any other charge. The valence-band top is the perfect cell's highest level, moved by r²SCAN's step from its k-point to the true top, and the gap of 2.3 eV is HSE06's by our DFT code.", "As the Fermi level rises through the gap, the defect's charge goes from +1 to −1. (+1/−1) lies 1.48 eV above the valence-band top and 0.81 eV below the conduction-band bottom. It takes more than one electron at once (negative U), and there the charge 0 lies 0.34 eV higher.", "Counting from the valence-band top, the study from r²SCAN's energies, in the same gap, has (+1/−1) at 1.34 eV.", "At a charge of +1, it has 1 Y at 2.26 Å and 2 Sr at 2.61 Å, where S had 3 Ag at 2.58 Å, 1 Y at 2.77 Å and 2 Sr at 3.01 Å (of which 3 Ag are now 3.55 to 3.85 Å away), and lies 0.8 Å off the site, and one Ag atom has moved 0.8 Å away from the defect's site. At a charge of −1, it has 1 Y at 2.27 Å and 2 Sr at 2.44 Å, where S had 3 Ag at 2.58 Å, 1 Y at 2.77 Å and 2 Sr at 3.01 Å (of which 3 Ag are now 3.04 to 3.40 Å away), and lies 1.5 Å off the site."], "on_the_method": {"known_error": "Twenty donors' levels were 0.13 eV from measured ones on average, but the eight deeper than 0.1 eV were 0.3 off and the worst 1.2."}}, "run_times": {"this_property": ["Our DFT code, r²SCAN single point (14 atoms, 36 k-points): 16 s on 4 vCPUs (Intel Xeon Platinum 8488C).", "Our DFT code, HSE06 single point with band energies (14 atoms, 36 k-points, bands at 2 k-points): 69 s on 16 vCPUs (AMD EPYC).", "Our DFT code, r²SCAN single point with band energies (14 atoms, 96 k-points, bands at 4 k-points): 42 s on 4 vCPUs (Intel Xeon).", "Our DFT code, r²SCAN DFPT Γ-point phonons, permittivity and Born charges with their ground state (14 atoms, 60 k-points, further k-points of its own for the field's response): 82 s on 16 vCPUs (AMD EPYC).", "pydefect, finite-size charge corrections, 16 runs: 2 to 3 s each on 4 vCPUs (AMD EPYC), summing to 36 s.", "Its runs, timed or not, include those on the perfect crystal, and the semilocal search for the defect's structures."]}}